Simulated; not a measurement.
{"formula": "C10H14Cd2Cl4CuN4O8", "space_group": "P-1", "property": "magnetic ground state among collinear orders", "method": {"name": "r²SCAN+rVV10", "program": "dft", "known_error": "On insulators without a U in our tests, it told rightly whether a magnet has a net moment or is an antiferromagnet in 124 of 135, missed measured ordered moments by 0.4 μB on average, and gave an order to 9 of 22 that really have none. Its competing phases and elements may have used one too. Put on one zero, their energies agreed within 0.13 meV per atom in nine of ten, but about one magnetic run in fifty ended in another state."}, "notes": ["The moments are spins alone, and a site's is that within a sphere whose radius is about 0.4 of its atom's shortest bond.", "A label such as O1 counts that element's sites, in the structure's order.", "r²SCAN binds monovalent Cu in oxides too weakly against divalent Cu and the metal, by about 0.1 eV for each Cu atom in our test against measurement. So it makes Cu₂O unstable against CuO and Cu, though the real one is stable.", "Without a U, the gap in r²SCAN+rVV10 of a compound with moments on an open d shell can be several times too narrow."], "caution": "Some of these results are doubtful; see the notes after them.", "structure": {"cell": {"a": 6.649, "b": 7.975, "c": 10.29, "alpha": 75.96, "beta": 74.68, "gamma": 86.93}, "sites": [["Cu", "1a", 0, 0, 0], ["Cd", "2i", 0.2884, 0.4933, 0.4123], ["C", "2i", 0.0021, 0.7403, 0.8653], ["C", "2i", 0.0467, 0.3581, 0.2165], ["C", "2i", 0.1613, 0.6894, 0.9468], ["C", "2i", 0.2539, 0.0673, 0.1816], ["C", "2i", 0.3035, 0.1675, 0.262], ["O", "2i", 0.1696, 0.7859, 0.0283], ["O", "2i", 0.2666, 0.5586, 0.9369], ["O", "2i", 0.2918, 0.093, 0.8072], ["O", "2i", 0.4539, 0.6491, 0.1811], ["N", "2i", 0.1023, 0.1153, 0.1182], ["N", "2i", 0.2001, 0.3122, 0.2787], ["H", "2i", 0.0365, 0.5242, 0.7699], ["H", "2i", 0.2316, 0.1464, 0.7308], ["H", "2i", 0.3358, 0.9498, 0.1678], ["H", "2i", 0.3777, 0.1855, 0.8126], ["H", "2i", 0.351, 0.6872, 0.1268], ["H", "2i", 0.4282, 0.1305, 0.3128], ["H", "2i", 0.4514, 0.4294, 0.8656], ["Cl", "2i", 0.017, 0.2969, 0.6191], ["Cl", "2i", 0.4034, 0.6982, 0.5436]], "relaxed_in": "r²SCAN+rVV10", "starting_structure": "a measured one from the Crystallography Open Database"}, "values": {"magnetic_order": "ferromagnetic", "kind_of_order_is_decided_in_this_method": false, "net_moment_μB_per_formula_unit": 1.0, "magnetisation_T": 0.023, "site_moments_μB": {"Cu": 0.69, "O1": 0.05, "N1": 0.05}}, "ground_state": {"method": "r²SCAN+rVV10", "program": "dft", "energy_above_hull_meV_per_atom": 169}, "notes_on_the_results": {"notes": ["The lowest orders that were compared lie within 1 meV per magnetic atom of each other, so in this method the crystal would order only below about 10 K, if at all, unless other pairs of spins couple more strongly.", "The magnetic order is undecided, since the lowest states are too close to rank with confidence. One of them has opposed spins and no net moment, and the values are for another.", "This is the lowest state found from nine collinear starts. With the full k-points, and relaxed only where that promised a gain, the best other state, in which the share of Cu–Cu pairs that are opposed is none at 6.65 Å, all at 7.98 Å and all at 10.29 Å, lies within 0.1 meV per Cu of it."]}}